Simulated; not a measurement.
{"formula": "IrSn2", "space_group": "Fm-3m", "property": "relaxed structure and ground state", "method": {"name": "HSEsol", "program": "dft", "in_general": "The crystal is relaxed with density functional theory in a plane-wave PAW code, using HSEsol, a hybrid of PBEsol with a quarter of exact exchange at short range, with spin. DFT starts from a learned potential's guess (PET-MAD or PET-OMat) where that lies near the starting structure, and from the starting structure too where the guess goes far. A few collinear magnetic orders are tried wherever a moment survives, and the relaxation keeps the starting symmetry unless such an order lowers it. All this is at 0 K, for perfectly ordered crystals, without zero-point energy, spin–orbit coupling, a Hubbard U or long-range dispersion forces. Here r²SCAN relaxes each crystal first and searches its magnetic orders. HSEsol then relaxes it again on a coarser k-mesh, and its energy is corrected to the usual mesh by the change that r²SCAN shows between the two. In HSE06, where we tested it, that leaves an error of about 2 meV per atom in an insulator, and up to 20 in a metal. Where both functionals give a crystal no moments and a gap of over 0.15 eV, and r²SCAN shows that the coarser mesh displaces its structure, that is corrected in the same way.", "caveats": ["HSEsol keeps HSE06's screening length, which HSE06's authors chose partly by its agreement with 13 solids' measured band gaps."]}, "notes": ["HSEsol began from r²SCAN's result, and ran on a coarser k-mesh. Its energy is corrected to the usual mesh by the change that r²SCAN shows between the two, which in a metal leaves it uncertain by 5 to 20 meV per atom."], "values": {"volume_Å3_per_atom": 20.77, "density_g_per_cm3": 11.45, "formation_energy_eV_per_atom": -0.4, "band_gap_eV": 0.0, "magnetic_order": "none"}, "structure": {"cell": {"a": 6.293}, "sites": [["Ir", "4a", 0, 0, 0], ["Sn", "8c", 0.25, 0.25, 0.25]], "relaxed_in": "HSEsol", "starting_structure": "a measured one from the Crystallography Open Database", "before_relaxation": {"space_group": "Fm-3m", "cell": {"a": 6.338}, "sites": [["Ir", "4a", 0, 0, 0], ["Sn", "8c", 0.25, 0.25, 0.25]]}}, "measured": ["Measured at an unlisted temperature: a = 6.338 Å (Wyckoff, Crystal Structures, volume 1, 1963; COD 9009019). The relaxed volume is 2.1% smaller."], "notes_on_the_results": {"notes": ["Relaxed IrSn₂: space group Fm-3m, 3 atoms in the primitive cell, 20.77 Å³ per atom, 11.45 g/cm³", "Neighbours: Ir has 8 Sn at 2.72 Å [cube]. Sn has 4 Ir at 2.72 Å and 6 Sn at 3.15 Å.", "Formation energy: −0.400 eV per atom, from fcc Ir (space group Fm-3m) and grey Sn (space group Fd-3m).", "Magnetism: no moments. No lower state with moments came from a search in r²SCAN, or from a start with high spins in HSEsol.", "r²SCAN had relaxed the crystal to 21.51 Å³ per atom.", "Band gap (HSEsol): none, so it is a metal."]}, "run_times": {"this_calculation": ["r²SCAN single point, 6 runs (3 atoms): from 4 s (5×5×5 k-mesh, spin-polarised) to 11 s (8×8×8 k-mesh, spin-polarised, light settings) on 4 vCPUs (Intel Xeon), summing to 40 s.", "r²SCAN relaxation, 2 runs (3 atoms): 5 s (8×8×8 k-mesh, 4 steps) and 20 s (15×15×15 k-mesh, 5 steps) on 4 vCPUs (Intel Xeon).", "HSEsol single point, 3 runs (3 atoms, 7×7×7 k-mesh): from 22 s to 29 s (spin-polarised) on 16 vCPUs, summing to 75 s.", "HSEsol relaxation (3 atoms, 7×7×7 k-mesh, 5 steps): 52 s on 16 vCPUs (AMD EPYC).", "Together these used 38 vCPU-minutes."]}}